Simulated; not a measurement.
{"material": "amorphous Al₄₆Hf₃₉Sc₁₅ oxide", "family": "amorphous high-κ oxides", "design": {"base": "Al", "second": "Hf", "second_percent": 39, "third": "Sc", "third_percent": 15, "fourth": null, "fourth_percent": 0, "nitrogen": 0}, "nominal_atomic_percent": {"Al": 17.07, "Hf": 14.47, "O": 62.89, "Sc": 5.57}, "method": "The learned potential PET-MAD-S 1.6 cooled 6 melts of about 99 atoms (starting temperature 4100 to 4400 K) at 90 to 97 K/ps, with its pressure corrected to DFT's, to 45% of their starting temperature, and then to 300 K in a few ps. r²SCAN+rVV10 then relaxed each glass's atoms and volume at 0 K. Springs kept the hot anions from pairing. So fast a quench leaves more disorder than a real glass has, and the composition may really crystallise or unmix. VASP then calculated the cells in r²SCAN+rVV10 at one k-point, without spin. A cell counts as relaxed if no force is over 0.15 eV/Å. A learned potential proposes how the ions follow a strain or a field, and directions in which it slides are pinned. That can leave one cell's modulus a fifth too high. The moduli are Voigt's averages, an upper bound. Neighbours are counted within 1.32 times the cation's usual distance to its three nearest anions, and their means are over the cations. The mean bond length averages each kind of bond's median. The formation energy is from the elements' crystals and molecules, whose runs had their own cutoff and k-meshes, with no correction. The electrons' responses are plain r²SCAN's. The spectrum is of independent electrons on a finer mesh, with the empty bands raised by HSE06's shift. Tauc's line is fitted where α is 30,000 to 200,000 per cm, and no gap is given where it ends well below the cells' lowest transitions. The index is at 633 nm, from ε∞ in a finite field, with that spectrum's dispersion.", "check_against_measurements": {"summary": "Against measurements on dense films and bulk glasses of oxides and oxynitrides, this method's mean error, and its root-mean-square error in a change, were: density 1% low and 5% (45 cases); Young's modulus 18% low and 21% (29 cases); index 1% high and 3% (34 cases); dielectric constant κ 3% low and 37% (76 cases); Tauc gap 13% low and 23% (31 cases, and 1 with no value). Over amorphous materials of all sorts, they were 1% high and 2% for 50 bond lengths, and 1% high and 13% for 53 coordination numbers. No formation energy or thermal conductivity was compared.", "properties": {"density": {"bar": "met", "least_change_taken_as_resolved": "12%"}, "Young's modulus": {"bar": "missed, with an error in a change of 21% (23% among films), against a bar of 11% and 64% for predicting no change", "least_change_taken_as_resolved": "26%"}, "refractive index": {"bar": "missed, with an error in a change of 4.1% among films, against a bar of 3.5% and 19% for predicting no change", "least_change_taken_as_resolved": "7%"}, "dielectric constant κ": {"bar": "missed, with an error in a change of 37% (45% among films), against a bar of 15% and 90% for predicting no change", "least_change_taken_as_resolved": "57%"}, "Tauc gap": {"bar": "missed, with an error in a change of 23%, against a bar of 9% and 39% for predicting no change", "least_change_taken_as_resolved": "26%"}, "mean bond length": {"bar": "missed, with an error in a change of 2.7% among films, against a bar of 2% and 22% for predicting no change", "least_change_taken_as_resolved": "4%"}, "mean coordination number": {"bar": "missed, with an error in a change of 13% (15% among films), against a bar of 10% and 69% for predicting no change", "least_change_taken_as_resolved": "17%"}}}, "density_g_per_cm3": {"mean": 6.192, "standard_error": 0.04, "cells": 6}, "youngs_modulus_gpa": {"mean": 161.034, "standard_error": 5.821, "cells": 6}, "refractive_index": {"mean": 1.921, "standard_error": 0.008, "cells": 4}, "static_dielectric_constant": {"mean": 13.597, "standard_error": 0.488, "cells": 4}, "tauc_gap_ev": {"mean": 5.713, "standard_error": 0.061, "cells": 4}, "mean_coordination": {"mean": 5.582, "standard_error": 0.06, "cells": 6}, "mean_bond_length_angstrom": {"mean": 1.997, "standard_error": 0.006, "cells": 6}, "formation_energy_ev_per_atom": {"mean": -3.515, "standard_error": 0.009, "cells": 6}, "reuss_lower_bound_on_youngs_modulus_gpa": 151.399, "neighbours": {"Al": {"O": {"number": 4.723, "median_distance_angstrom": 1.82}}, "Hf": {"O": {"number": 6.384, "median_distance_angstrom": 2.106}}, "O": {"Al": {"number": 1.279, "median_distance_angstrom": 1.82}, "Hf": {"number": 1.472, "median_distance_angstrom": 2.106}, "Sc": {"number": 0.542, "median_distance_angstrom": 2.12}}, "Sc": {"O": {"number": 6.121, "median_distance_angstrom": 2.12}}}, "spectrum": {"note": "Near and below the gap it includes the defect states that so fast a quench leaves.", "photon_energy_ev": [4.7, 5.2, 5.7, 6.2, 6.7, 7.2, 7.7, 8.2, 8.7], "epsilon_2": [0.0, 0.0, 0.02, 0.253, 0.864, 1.966, 2.968, 3.746, 4.149]}, "notes_on_the_results": {"remarks": ["HSE06's highest filled and lowest empty levels at Γ, which may be a defect's, lie 5.64, 5.35, 5.65, 5.41 eV apart in the cells. It puts the six levels on each side of the gap 1.21 eV further apart, on average, than r²SCAN does.", "Tauc's line is fitted to the cells' mean r²SCAN spectrum of independent electrons, raised by that much, where α is 30,000 to 200,000 cm⁻¹. α first reaches 10,000 cm⁻¹ at 5.95 eV and 100,000 cm⁻¹ at 6.65 eV.", "The cells' own indices are 1.912, 1.943, 1.926, 1.905, and those cells' mean density is 6.173 g/cm³."]}, "run_times": ["melt and quench on the learned potential PET-MAD-S 1.6 (with VASP's single points, to correct its pressure), 6 runs (97 to 102 atoms): 6,060 to 6,931 s each on 4 vCPUs (AMD EPYC).", "r²SCAN+rVV10 relaxation in VASP, 6 runs (97 to 102 atoms): 439 to 992 s each on 16 vCPUs (AMD EPYC, Intel Xeon).", "r²SCAN response to a field in VASP, 4 runs (97 to 102 atoms): 1,494 to 1,857 s each on 16 vCPUs (AMD EPYC).", "r²SCAN+rVV10 force constants in VASP, 4 runs (97 to 102 atoms): 513 to 896 s each on 16 vCPUs (AMD EPYC, Intel Xeon).", "r²SCAN+rVV10 elastic constants in VASP, 6 runs (97 to 102 atoms): 869 to 1,498 s each on 16 vCPUs (AMD EPYC).", "HSE06 levels in VASP, 4 runs (97 to 102 atoms): 208 to 270 s each on 16 vCPUs (AMD EPYC, Intel Xeon).", "r²SCAN optical spectrum in VASP, 4 runs (97 to 102 atoms): 518 to 948 s each on 16 vCPUs (AMD EPYC)."]}